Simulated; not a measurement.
{"formula": "C16H16N2O5Zn", "space_group": "P-1", "property": "spin–orbit splittings at the band edges", "method": {"name": "r²SCAN with spin–orbit coupling", "program": "dft", "known_error": "In our tests on 11 semiconductors with no atom heavier than tellurium, r²SCAN's split-off energies were typically 5% under the measured ones (in Carrier and Wei, arXiv:cond-mat/0403409), while its gaps are usually too narrow, and its spin splittings have had only one test against measurement (Sakano et al., arXiv:1205.3005)."}, "notes": ["The bands, and so the gap, were made self-consistent with spin–orbit coupling, with no atom moved.", "The crystal has an inversion, which with time reversal keeps every level twofold, so no band's spins are split.", "Coordinates of k are in the reciprocal axes of the conventional cell.", "The remaining notes are on the crystal's structure and ground state.", "The gap in r²SCAN+rVV10 is typically 20 to 30% too narrow, by our tests."], "values": {"r²SCAN_gap_without_the_coupling_eV": 3.41, "r²SCAN_gap_with_the_coupling_eV": 3.41, "valence_top_at": "near k = (0.17, −0.08, 0.25)", "conduction_bottom_at": "zone-boundary point k = (−0.5, 0.5, 0.5)", "valence_spin_splitting_meV": 0, "valence_spin_splitting_coefficient_α_eV_Å": 0, "conduction_spin_splitting_meV": 0, "conduction_spin_splitting_coefficient_α_eV_Å": 0}, "structure": {"cell": {"a": 8.127, "b": 9.413, "c": 10.894, "alpha": 88.89, "beta": 109.54, "gamma": 103.2}, "sites": [["N", "2i", 0.1632, 0.0431, 0.3151], ["N", "2i", 0.1694, 0.7637, 0.1369], ["H", "2i", 0.0384, 0.282, 0.0384], ["H", "2i", 0.1265, 0.6013, 0.8521], ["H", "2i", 0.1553, 0.5747, 0.6225], ["H", "2i", 0.1484, 0.9759, 0.4934], ["H", "2i", 0.1929, 0.129, 0.1458], ["H", "2i", 0.2774, 0.221, 0.605], ["H", "2i", 0.299, 0.782, 0.6016], ["H", "2i", 0.3158, 0.8723, 0.7243], ["H", "2i", 0.3283, 0.3821, 0.2437], ["H", "2i", 0.3277, 0.5541, 0.4436], ["H", "2i", 0.39, 0.7997, 0.3058], ["H", "2i", 0.3979, 0.5377, 0.8613], ["H", "2i", 0.3959, 0.4794, 0.5959], ["H", "2i", 0.4048, 0.3495, 0.0281], ["H", "2i", 0.4434, 0.0529, 0.1089], ["H", "2i", 0.4285, 0.3178, 0.7885], ["Zn", "2i", 0.0203, 0.8523, 0.2178], ["C", "2i", 0.004, 0.6474, 0.3765], ["C", "2i", 0.0436, 0.4903, 0.5622], ["C", "2i", 0.0972, 0.7078, 0.013], ["C", "2i", 0.1887, 0.0692, 0.4415], ["C", "2i", 0.1889, 0.642, 0.9533], ["C", "2i", 0.2132, 0.1551, 0.2472], ["C", "2i", 0.2631, 0.2072, 0.5032], ["C", "2i", 0.2764, 0.0503, 0.9026], ["C", "2i", 0.288, 0.2959, 0.3027], ["C", "2i", 0.315, 0.325, 0.4338], ["C", "2i", 0.3365, 0.7524, 0.2064], ["C", "2i", 0.3632, 0.6315, 0.0241], ["C", "2i", 0.4017, 0.4759, 0.4972], ["C", "2i", 0.4353, 0.6862, 0.154], ["C", "2i", 0.4352, 0.0252, 0.0104], ["C", "2i", 0.473, 0.567, 0.9645], ["O", "2i", 0.1154, 0.3296, 0.7287], ["O", "2i", 0.153, 0.7361, 0.424], ["O", "2i", 0.1689, 0.1068, 0.9395], ["O", "2i", 0.2521, 0.0214, 0.7859], ["O", "2i", 0.3572, 0.7935, 0.6957]], "relaxed_in": "r²SCAN+rVV10", "starting_structure": "a measured one from the Crystallography Open Database"}, "ground_state": {"method": "r²SCAN+rVV10", "program": "dft", "energy_above_hull_meV_per_atom": 173, "magnetic_order": "none"}, "notes_on_the_results": {"notes": ["Without the coupling, neither edge is a threefold level that lies clear of the other bands, so no split-off energy is given."]}, "run_times": {"this_property": ["r²SCAN single point, 2 runs (80 atoms): 10 s (12 k-points) and 31 s (60 k-points) on 16 vCPUs (AMD EPYC).", "r²SCAN single point with band energies, 3 runs (80 atoms, 12 k-points): from 15 s (bands at 15 k-points) to 42 s (bands at 96 k-points) on 16 vCPUs (AMD EPYC), summing to 92 s.", "r²SCAN+SOC single point with band energies (80 atoms, 12 k-points, with a search for the band edges over many further k-points): 37 s on 16 vCPUs (AMD EPYC).", "Together these used 45 vCPU-minutes."]}}